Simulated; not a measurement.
{"formula": "BaSnO3", "space_group": "Pm-3m", "property": "barrier to an ion's migration", "of": {"ion": "O", "charge": -2, "mechanism": "vacancy", "path": "the easiest"}, "method": {"name": "r²SCAN in a supercell, on paths from nudged elastic bands in the learned potential PET-MAD", "program": "The DFT code, with UPET 0.3.1 and ASE 3.30 for the paths", "known_error": "For doubly charged ions in crystals without moments we have compared only four barriers with measurements, which plain r²SCAN missed by 0.1 to 0.3 eV, three of them too low."}, "notes": ["The barrier is the least energy, above the lowest form of one isolated vacancy, at which the hops that were found join into an endless path. The energy to make the vacancy, its binding to other defects, and zero-point motion are left out.", "The supercell has 80 atoms and repeats every 11.7 Å, with the crystal's lattice held. The vacancy is made by removing O²⁻, against a uniform background charge, so no polaron goes with it.", "The potential's own figures, the neighbours at the saddle and the size corrections come from structures that the learned potential PET-MAD relaxed and DFT didn't. The potential was trained on r²SCAN, and has no notion of charge.", "Each energy has its own size correction, for the strain between the defect and its periodic copies, which the potential finds in a cell of 320 atoms. By a sum over point charges, the charge's interaction with its copies makes the barrier too high by about 0.4 eV divided by the static permittivity, which wasn't calculated.", "The search follows a limited number of forms and hops, and can miss a lower path.", "Fixed settings of the search for hops, unless a run says otherwise: BFGS relaxes the defect's forms to 0.015 eV/Å or for 150 steps, whichever comes first. Each hop is first relaxed halfway along, in up to 5 of the roomiest ways past the atoms in between. Only hops that may bear on a barrier, and a few more, get a band, by one of those ways. Another way gets one only if its middle lies below that band's top, so a lower way can be missed. A band starts with 5 to 9 images between its ends, and has springs of 1 eV/Å² and the improved tangent. FIRE moves it to 0.3 eV/Å or for 25 steps, and then, with its top image climbing and looser limits for the others, to 0.04 eV/Å or for 80 steps. A band that passes a resting place is split there. A top image that hasn't settled is then moved on its own, by BFGS. A hop is given up if its ends relax to other places, if over 0.12 eV/Å is left on its top image, or if an atom jumps over 2.2 Å between images. In a larger cell BFGS relaxes each form and saddle to 0.01 eV/Å or for 110 steps, with a saddle kept from moving along its unstable mode, or along its band if none is found. It counts as lost there if its fastest atom's distance to one of its 4 nearest neighbours changes by over 0.3 Å. Any band still running 120 minutes into the search is stopped, and so is any relaxation at 180 minutes.", "Fixed settings of the denser bands in PET-MAD: up to 12 hops that still have no saddle, and may decide the easiest path or the barrier that was asked for, get such bands from two starts, and keep the lower. Those have 7 to 35 images between their ends, whatever number the run has set, and springs of 5 eV/Å². FIRE moves them whole for up to 250 steps, and only then do their top images climb, by BFGS. They are given up 220 minutes into the search, and in this potential the search's other two limits on time are 180 minutes longer than usual.", "Fixed settings of DFT's correction of a hop: it takes up to 10 quasi-Newton steps, which start from the potential's force constants and move no atom over 0.2 Å. They end once the next is predicted to change the energy by under 0.02 eV, or 0.06 after the last that is allowed, and that change is added. A saddle whose first forces reach 0.15 eV/Å (rms) is also tested by a step off it, if any step is left.", "The values leave out spin–orbit coupling.", "The remaining notes are on the crystal's structure and ground state.", "The gap of an oxide of Zn, Cd, In or tetravalent Sn in r²SCAN is often half the real one."], "caution": "Some of these results are doubtful; see the notes after them.", "values": {"barrier_eV": 0.91, "path_crosses_the_crystal": "in all three directions", "hops_calculated_in_DFT": [{"between": "two O sites", "length_Å": 2.92, "direction": "along ⟨110⟩", "saddle_above_the_lowest_form_eV": 0.91}], "neighbours_of_the_moving_ion": {"at_the_limiting_saddle": "1 Sn at 1.93 Å and 2 Ba at 2.50 Å", "nearest_other_atom_there": "O at 2.81 Å", "nearest_Sn_there_had_they_not_moved": "1.77 Å", "nearest_Sn_when_it_is_on_its_lattice_site": "2 at 2.07 Å"}, "size_correction_in_the_barrier_eV": -0.03, "by_the_learned_potential_alone": {"barrier_eV": 0.97, "energies_along_the_limiting_hop_without_size_correction_eV": [0.0, 0.24, 0.77, 1.0, 0.76, 0.23, 0.0], "limiting_hop_bows_by_Å": 0.3}}, "structure": {"cell": {"a": 4.131}, "sites": [["Ba", "1a", 0, 0, 0], ["Sn", "1b", 0.5, 0.5, 0.5], ["O", "3c", 0, 0.5, 0.5]], "relaxed_in": "r²SCAN", "starting_structure": "a calculated one from the Open Quantum Materials Database"}, "ground_state": {"method": "r²SCAN", "program": "dft", "energy_above_hull_meV_per_atom": 0, "magnetic_order": "none"}, "notes_on_the_results": {"notes": ["For the vacancy and the saddle, DFT's energy is that of a structure which the potential relaxed and DFT didn't, since DFT's forces on it were already small.", "On the potential's vacancy and saddle, r²SCAN found forces of 0.06 eV/Å (rms), for which the change from relaxing, under 0.02 eV, was only estimated.", "Of 3 candidate hops, the potential has a finished band for 1. Those with no finished band include one of 4.13 Å along ⟨100⟩, whose roughly relaxed middle lies at 4.19 eV.", "In the supercell the potential has 1.00 eV for the saddle that limits its own easiest path, and on the same structures, with no atom moved, a second potential, PET-OMat, has 0.99 eV.", "The remaining notes are on the crystal's structure and ground state.", "The crystal's relaxation began in space group I4/mcm with 10 atoms in the primitive cell, and ended within 0.03 Å of the higher symmetry of space group Pm-3m."]}, "run_times": {"this_property": ["The learned potential PET-MAD, relaxations and nudged elastic bands for a vacancy's hops, then single points of the smaller cell in PET-OMat (79 atoms, at least 1 path, minima and saddles relaxed again with 319 atoms): 2.2 min on 16 vCPUs (AMD EPYC).", "The learned potential PET-MAD, finite-difference Hessian to precondition DFT's steps, 2 runs (79 atoms): 83 s to 1.8 min each on 4 vCPUs.", "r²SCAN single point, 2 runs (79 atoms, 1 k-point, charged cell): 41 to 43 s each on 4 vCPUs (Intel Xeon).", "Together these used 53 vCPU-minutes."]}}